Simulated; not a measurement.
{"formula": "Na3SbO3", "space_group": "I-43m", "property": "point defect", "of": {"defect": "Cr on Sb's site"}, "method": {"name": "r²SCAN supercell at one k-point, searched from several starting structures in PBEsol, corrected for its size, and set against HSE06's band edges", "program": "VASP 6.6.1, with our DFT code for the band edges and the permittivity, and pydefect 0.10.1 for the correction", "known_error": "Twenty-nine levels of Ti to Cu, nearly all in tetrahedral semiconductors, were 0.2 eV from measured ones on average, but both in gaps of over 3.5 eV were 0.8 too high; formation energies were 0.5 eV off for Schottky and Frenkel pairs, nearly all in halides, and a like calculation of neutral oxygen vacancies was 0.8 eV off."}, "notes": ["O₂ is taken as no richer than at 1000 K and 1 bar, and all else is at 0 K.", "The remaining notes are on the crystal's structure and ground state.", "The gap in r²SCAN is typically 20 to 30% too narrow, by our tests."], "caution": "Some of these results are doubtful; see the notes after them.", "values": {"host_band_gap_eV": 4.08, "stable_charges": [1, 0, -1], "transition_levels": [{"charges": "+1/0", "above_valence_band_eV": 1.21, "below_conduction_band_eV": 2.88}, {"charges": "0/-1", "above_valence_band_eV": 3.23, "below_conduction_band_eV": 0.85}], "formation_energy_with_fermi_level_at_valence_band_top_eV": {"+2": 0.31, "+1": 0.06, "0": 1.26, "-1": 4.49}, "formation_energy_with_fermi_level_in_mid_gap_eV": 1.26, "growth_for_these_energies": {"favours_the_defect": "most", "chemical_potentials_from_elements_at_0_K_eV": {"Cr": -2.21, "Sb": -0.7}, "in_equilibrium_with": ["solid Na₃Sb from the Materials Project", "solid Na₄CrO₄ from the Materials Project", "solid NaCrO₂ from the Materials Project"]}, "unpaired_electrons": {"+1": null, "0": 3, "-1": 2}, "capture_of_a_carrier": {"charge_before": 1, "captures": "electron", "zero_phonon_line_eV": 2.88, "relaxation_energy_eV": 0.95, "mean_phonon_energy_meV": 79, "huang_rhys_factor": 12.1, "classical_barrier_to_nonradiative_capture_eV": 0.98, "emission_peak_if_radiative_eV": 1.93, "emission_width_at_300_K_eV": 0.68}}, "structure": {"cell": {"a": 9.465}, "sites": [["Na", "24g", 0.1216, 0.1216, 0.3972], ["Sb", "8c", 0.3547, 0.3547, 0.3547], ["O", "24g", 0.1304, 0.1304, 0.6486]], "relaxed_in": "r²SCAN", "starting_structure": "a calculated one from the Materials Project"}, "ground_state": {"method": "r²SCAN", "program": "our DFT code", "energy_above_hull_meV_per_atom": 0, "magnetic_order": "none"}, "notes_on_the_results": {"notes": ["Charges from +3 to −1 were calculated, in a supercell of 56 atoms whose images lie 9.5 Å apart. There, at one mean-value k-point, away from Γ, VASP relaxed 23 defect structures with PBEsol, and then, with r²SCAN, the best at each charge that the defect held. A relaxation stops, often at its first step in the second functional, once it is predicted to gain under 4 meV more in the first or 8 meV in the second, and that gain is counted. One that runs out of steps may have up to 50 meV left. The size correction (after Kumagai and Oba) uses a static permittivity of 6.5.", "Aligned by the mean electrostatic potential, HSE06's valence-band top lies 0.44 eV below r²SCAN's, and its conduction-band bottom 0.24 eV above r²SCAN's, whose gap is 3.40 eV with the supercell's settings. These values leave out spin–orbit coupling, which narrows the ground state's gap by 0.05 eV. Unless it is said below, a deep level stays put while those edges move, so its depth changes by that edge's shift.", "At a charge of +1, with two unpaired electrons and 89% of the atoms' spin on one Cr, it has 3 O at 1.68 to 1.72 Å, where Sb had 3 O at 1.96 Å, and lies 0.5 Å off the site. At a charge of 0, with three unpaired electrons and 98% of the atoms' spin on one Cr, it has 3 O at 1.78 Å, where Sb had 3 O at 1.96 Å, and lies 0.5 Å off the site. At a charge of −1, with two unpaired electrons and 92% of the atoms' spin on one Cr, it has 3 O at 1.79 Å, where Sb had 3 O at 1.96 Å, and lies 0.5 Å off the site.", "At a charge of +1 the defect can capture an electron from the conduction-band bottom, which frees 2.88 eV. The atoms then move, by 1.7 amu^½ Å in mass-weighted distance, and give 0.95 eV to phonons, so the emission peaks at 1.93 eV. Of that relaxation, 0.34 eV is the correction for the cell's size, mostly for the ions' polarisation beyond it. The motion and its forces are only those within the cell. By the forces that set off that motion, the phonons' mean energy is 79 meV, and so the Huang–Rhys factor is 12. That makes the band 0.65 eV wide at half its height in the cold, and 0.68 eV at 300 K. The two states' parabolas cross 0.98 eV up, which is the classical barrier to capture without light. Any error in HSE06's gap passes into these energies. Stiff modes rule the phonons' mean energy, so the Huang–Rhys factor is a lower bound. This isn't the light of a transition within Cr's own d or f shells, which wasn't calculated. The electron is taken from its band's edge, though by this method it first traps itself in this crystal, by perhaps 0.51 eV, which would lower the zero-phonon line by as much. In our tests in GaN, this method's emission peaks were 0.15 to 0.9 eV too low.", "At a charge of +3 and +1 at least one starting structure didn't settle, or rearranged the whole cell, and is left out. Where Cr has a partly filled d or f shell, its levels are less sure, since r²SCAN misplaces such a shell. The spin isn't settled, since with no unpaired electrons the charge of +1 lies only about 0.05 eV higher than with two.", "Only the nearest neighbours are listed, so longer bonds may be left out. HSE06 often makes so wide a gap too narrow, by a few tenths of an eV or, in the widest, by over 2 eV, so levels may lie further from one edge or both than is given, and one just inside the true gap may be missed. The edges' error also passes into the formation energies of charged states, and of those with a shallow or localised carrier."]}, "run_times": {"this_property": ["Our DFT code, HSE06 single point with band energies (28 atoms, 3×3×3 k-mesh, bands at 2 k-points): 69 s on 16 vCPUs (AMD EPYC).", "Our DFT code, r²SCAN single point with band energies (28 atoms, 4×4×4 k-mesh, bands at 4 k-points): 17 s on 4 vCPUs (AMD EPYC).", "Our DFT code, r²SCAN DFPT Γ-point phonons, permittivity and Born charges with their ground state (28 atoms, 3×3×3 k-mesh, further k-points of its own for the field's response): 50 s on 16 vCPUs (AMD EPYC).", "pydefect, finite-size charge corrections, 23 runs: 1 to 3 s each on 4 vCPUs, summing to 51 s.", "Its runs, timed or not, include those on the perfect crystal, and any on an element, but not those behind its hull of competing phases."]}}